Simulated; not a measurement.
{"formula": "InTe", "space_group": "C2/m", "property": "spin–orbit splittings at the band edges", "method": {"name": "r²SCAN with spin–orbit coupling", "program": "dft", "known_error": "In our tests on 11 semiconductors with no atom heavier than tellurium, r²SCAN's split-off energies were typically 5% under the measured ones (in Carrier and Wei, arXiv:cond-mat/0403409), while its gaps are usually too narrow, and its spin splittings have had only one test against measurement (Sakano et al., arXiv:1205.3005)."}, "notes": ["The bands, and so the gap, were made self-consistent with spin–orbit coupling, with no atom moved.", "The crystal has an inversion, which with time reversal keeps every level twofold, so no band's spins are split.", "Coordinates of k are in the reciprocal axes of the conventional cell."], "caution": "The crystal's structure or ground state is in some doubt; see the notes after the results.", "values": {"r²SCAN_gap_without_the_coupling_eV": 0.41, "r²SCAN_gap_with_the_coupling_eV": 0.38, "valence_top_at": "near k = (0.69, 0, −0.28)", "conduction_bottom_at": "zone-boundary point k = (0, 0, 0.5)", "valence_spin_splitting_meV": 0, "valence_spin_splitting_coefficient_α_eV_Å": 0, "conduction_spin_splitting_meV": 0, "conduction_spin_splitting_coefficient_α_eV_Å": 0}, "measured": ["Measured on InTe (tetragonal TlSe-type, I4/mcm): band gap 0.4 eV (77 K, scanning tunnelling spectroscopy).", "Measured on InTe (I4/mcm): band gap 0.22 eV (polycrystal, optical absorption)."], "structure": {"cell": {"a": 12.181, "b": 4.417, "c": 5.07, "beta": 109.17}, "sites": [["In", "4i", 0.1097, 0, 0.4605], ["Te", "4i", 0.3431, 0, 0.8542]], "relaxed_in": "r²SCAN+rVV10", "starting_structure": "a calculated one from the Alexandria database"}, "ground_state": {"method": "r²SCAN+rVV10", "program": "dft", "energy_above_hull_meV_per_atom": 31, "magnetic_order": "none"}, "notes_on_the_results": {"notes": ["Without the coupling, neither edge is a threefold level that lies clear of the other bands, so no split-off energy is given.", "The remaining notes are on the crystal's structure and ground state.", "The crystal lies 31 meV per atom above another structure of this formula, one built by analogy with a form of InSe, in space group R3m.", "In r²SCAN+rVV10, a gap as narrow as this crystal's is often half the real one, or less."]}, "run_times": {"this_property": ["r²SCAN single point, 2 runs (4 atoms): 5 s (75 k-points) and 9 s (320 k-points) on 4 vCPUs (AMD EPYC).", "r²SCAN single point with band energies, 3 runs (4 atoms, 200 k-points): from 9 s (bands at 33 k-points) to 13 s (bands at 259 k-points) on 4 vCPUs (AMD EPYC), summing to 32 s.", "r²SCAN+SOC single point with band energies (4 atoms, 120 k-points, with a search for the band edges over many further k-points): 8 s on 16 vCPUs (AMD EPYC).", "Together these used 5.2 vCPU-minutes."]}}